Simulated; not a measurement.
{"formula": "ErMoB4", "space_group": "Pbam", "property": "orbital make-up of the electronic states", "method": {"name": "r²SCAN, with Löwdin's projections of the states", "program": "our DFT code", "known_error": "In our tests on 61 crystals, our DFT code and VASP agreed within 0.05 eV on a centre and 1 point on a share nine times in ten, but another choice of orbitals often changes a share by 10 to 60% of itself, and typically moves a centre by 0.1 eV, or by 0.3 for an early metal's d and 0.7 for a metal's p."}, "notes": ["Our DFT code projects the states on free atoms' orbitals, made orthogonal by Löwdin's method, and our own script averages over energy, so counts and shares are approximate.", "A shell's centre is the mean energy of the middle 80% of its filled states, over all its element's atoms, and its marks are the means around their 10% and 90% points. Its count includes its share of the bonds, so a formally empty shell has one too.", "Energies are from the valence-band top, and states are counted down to −17 eV. A shell may have gaps between its marks, so its centre is a mean and needn't be a level. Weight in a distant band can pull a mark far out, and the centre too.", "The shares of the highest filled and the lowest empty state are means over any states that are degenerate with them. Those within 0.3 eV can differ, since a flatter band nearby can outweigh that state.", "The rest of the states lies in shells that aren't named, such as most elements' outer s, or in no orbital, as between the atoms. Most metals' empty p shells aren't projected on, so their neighbours' counts and shares take in part of that weight.", "The d shell of Er is wide enough to take in part of the neighbours' states, so its weight in the filled states can be too high.", "The remaining notes are on the crystal's structure and ground state.", "Er is calculated as trivalent, with its 4f electrons held in the core, so their moment and levels are left out. Its PAW file is pslibrary's, regenerated with an added f projector that was set by agreement with VASP.", "In an intermetallic compound, boride, carbide or silicide of a transition metal, the gap in r²SCAN can be too wide as well as too narrow."], "values": {"filled_shells": {"Er 5d": {"electrons_per_atom": 2.0, "centre_eV": -3.71, "lower_mark_eV": -9.5, "upper_mark_eV": -0.9}, "Mo 4d": {"electrons_per_atom": 5.0, "centre_eV": -3.12, "lower_mark_eV": -7.8, "upper_mark_eV": -0.6}, "B 2p": {"electrons_per_atom": 2.5, "centre_eV": -4.28, "lower_mark_eV": -9.0, "upper_mark_eV": -1.5}}, "shares_within_0.3_eV_of_the_valence_band_top_percent": {"Mo 4d": 55, "B 2p": 30, "Er 5d": 8, "the rest": 7}, "shares_within_0.3_eV_of_the_conduction_band_bottom_percent": {"Mo 4d": 45, "Er 5d": 26, "B 2p": 25, "the rest": 5}, "shares_of_the_highest_filled_state_percent": {"Mo 4d": 57, "B 2p": 30, "Er 5d": 2, "the rest": 11}, "shares_of_the_lowest_empty_state_percent": {"Mo 4d": 37, "Er 5d": 37, "B 2p": 23, "the rest": 4}}, "structure": {"cell": {"a": 5.993, "b": 11.574, "c": 3.6}, "sites": [["Er", "4g", 0.1277, 0.1494, 0], ["Mo", "4g", 0.1293, 0.4167, 0], ["B", "4h", 0.0235, 0.694, 0.5], ["B", "4h", 0.1144, 0.5478, 0.5], ["B", "4h", 0.1329, 0.9682, 0.5], ["B", "4h", 0.2127, 0.8137, 0.5]], "relaxed_in": "r²SCAN", "starting_structure": "a calculated one from the Materials Project"}, "ground_state": {"method": "r²SCAN", "program": "our DFT code", "energy_above_hull_meV_per_atom": 0, "magnetic_order_without_4f_moments": "none"}, "run_times": {"this_property": ["Our DFT code, r²SCAN single point with density of states (24 atoms, 120 k-points, 800-point k-mesh for the density of states): 34 s on 16 vCPUs (AMD EPYC)."]}}